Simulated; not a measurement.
{"formula": "Y3Rh3Ga", "space_group": "Cmcm", "property": "Bader charges", "method": {"name": "r²SCAN, with Bader's analysis of the density", "program": "our DFT code", "known_error": "In our tests on over 100 crystals, our DFT code's and VASP's mean charges of an element differed by 0.01 e in the median, and by about 0.3 e at most, in perchlorates, where our DFT code's match a calculation with all the electrons."}, "notes": ["Sites are numbered by element in the order of the structure's list, and are given only where an element's atoms differ by 0.05 e or more.", "A Bader charge is not an oxidation state: in a salt it's usually smaller, and in an alloy it also counts how the atoms share the space.", "Our own script averages the atoms' charges, and gives any maximum of the density on a bond between two like atoms of a non-metal or metalloid to those atoms.", "Electrons between the atoms, as in an electride, count as an atom's unless the density has a maximum there."], "values": {"mean_charges_e": {"Y": 1.61, "Rh": -1.6, "Ga": -0.04}, "charges_of_unlike_sites_e": {"Rh1": -1.85, "Rh2": -1.47}, "mean_basin_volumes_Å3": {"Y": 15.9, "Rh": 25.7, "Ga": 17.8}}, "structure": {"cell": {"a": 4.077, "b": 10.281, "c": 13.618}, "sites": [["Y", "4c", 0, 0.0226, 0.25], ["Y", "8f", 0, 0.2987, 0.1056], ["Rh", "4c", 0, 0.744, 0.25], ["Rh", "8f", 0, 0.4143, 0.5875], ["Ga", "4a", 0, 0, 0]], "relaxed_in": "r²SCAN", "starting_structure": "a calculated one from the Alexandria database"}, "ground_state": {"method": "r²SCAN", "program": "our DFT code", "energy_above_hull_meV_per_atom": 22, "magnetic_order": "none"}, "run_times": {"this_property": ["Our DFT code, r²SCAN single point with Bader charges (14 atoms, 300 k-points): 26 s on 16 vCPUs (AMD EPYC)."]}}